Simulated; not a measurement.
{"formula": "Sn2Se3S", "space_group": "Pm", "property": "dielectric response", "method": {"name": "r²SCAN perturbation theory for the field, and r²SCAN+rVV10 finite displacements for the vibrations, at 0 K", "program": "dft", "known_error": "In our tests against measurements, in r²SCAN, electronic permittivities of main-group and closed-shell compounds were typically 4% too high (65 crystals), and static ones under 20 were 4% off (85, mostly measured at room temperature)."}, "notes": ["In our tests on crystals that have gaps under 1.5 eV and no Pb or Bi, the electronic permittivity was up to 40% off.", "The indices and the reflectance, at normal incidence, hold well below the gap and above the vibrations, and the polarisability is by Clausius and Mossotti's relation. A single permittivity is a mean over directions, and the single index and the reflectance follow from the mean electronic permittivity. The principal indices are listed lowest first, and the birefringence is their spread.", "Tensors have x along a and y in the plane of a and b, and a Born tensor is that of the atom at its site's listed position, with a row for each direction of the field. An element's sites are numbered in the structure's order.", "The listed frequencies are harmonic, at Γ and transverse, with each degenerate set given once. Stability away from Γ wasn't calculated.", "The static permittivity is for a cell that keeps its shape, so it leaves out any part from a piezoelectric strain.", "The values leave out spin–orbit coupling."], "caution": "Some of these results are doubtful; see the notes after them.", "structure": {"cell": {"a": 6.179, "b": 3.786, "c": 6.551, "beta": 89.97}, "sites": [["Sn", "1a", 0, 0, 0], ["Sn", "1b", 0.0035, 0.5, 0.4957], ["Se", "1a", 0.2595, 0, 0.3298], ["Se", "1a", 0.7449, 0, 0.6635], ["Se", "1b", 0.2568, 0.5, 0.8321], ["S", "1b", 0.7692, 0.5, 0.1662]], "relaxed_in": "r²SCAN+rVV10", "starting_structure": "a calculated one from the Open Quantum Materials Database"}, "values": {"static_permittivity": 15.7, "electronic_permittivity": 8.53, "ionic_permittivity": 7.18, "refractive_index": 2.92, "principal_refractive_indices": [2.622, 3.052, 3.067], "birefringence": 0.444, "reflectance_below_the_gap": 0.24, "electronic_polarisability_Å3_per_formula_unit": 26.2, "static_permittivity_tensor": [[7.4, 0, 0], [0, 20.0, 0], [0, 0, 19.7]], "electronic_permittivity_tensor": [[6.88, 0, 0.02], [0, 9.4, 0], [0.02, 0, 9.32]], "born_charges_e": [{"site": "Sn1", "mean": 4.0, "tensor": [[1.86, 0, 0.1], [0, 5.02, 0], [0.05, 0, 5.11]]}, {"site": "Sn2", "mean": 3.92, "tensor": [[1.87, 0, -0.1], [0, 5.01, 0], [-0.06, 0, 4.89]]}, {"site": "Se1", "mean": -1.9, "tensor": [[-0.82, 0, 0.04], [0, -2.39, 0], [0.04, 0, -2.49]]}, {"site": "Se2", "mean": -1.87, "tensor": [[-0.85, 0, -0.06], [0, -2.49, 0], [0.03, 0, -2.26]]}, {"site": "Se3", "mean": -2.0, "tensor": [[-0.94, 0, -0.04], [0, -2.59, 0], [-0.04, 0, -2.48]]}, {"site": "S", "mean": -2.15, "tensor": [[-1.12, 0, 0.06], [0, -2.56, 0], [-0.03, 0, -2.77]]}], "infrared_active_frequencies_cm-1": [66, 80, 113, 132, 137, 138, 154, 158, 170, 186, 200, 214, 236, 247, 299], "permittivity_that_each_adds": [0.01, 0.01, 0.08, 0.12, 0.0, 0.8, 2.79, 1.98, 0.18, 0.01, 0.67, 0.01, 0.21, 0.2, 0.11], "other_optical_frequencies_cm-1": [], "highest_polar_longitudinal_frequency_cm-1": 307}, "ground_state": {"method": "r²SCAN+rVV10", "program": "dft", "energy_above_hull_meV_per_atom": 6, "magnetic_order": "none"}, "notes_on_the_results": {"notes": ["Light that passes straight through the layers has indices of 3.052 and 3.067, which differ by 0.014. The least direct gap is only 1.11 eV in r²SCAN+rVV10, whose gaps are usually too narrow, so the electronic permittivity and the figures that grow with it may be too large. In our tests r²SCAN's ε∞ was 7% above measurement in GaAs, but 29% in Cu₂O, whose band edge has d states.", "For a field straight across the layers the static permittivity is 7.40. Of the 7.18 that the ions add to the mean permittivity, 2.79 comes from the vibration at 154 cm⁻¹ (kinetic energy 52% Se and 46% Sn), 1.98 from that at 158 cm⁻¹ (48% Sn and 47% Se) and 0.80 from that at 138 cm⁻¹ (69% Se and 22% Sn). The lowest vibration that adds 0.1 or more is at 132 cm⁻¹ (90% Se), and adds 0.12. The polar vibrations' mean frequency, weighted by what each adds and taken over inverse squares, is 160 cm⁻¹.", "The lowest optical vibration's kinetic energy is 69% Sn and 27% Se, and the highest one's 70% S and 27% Sn.", "The remaining notes are on the crystal's structure and ground state.", "At its size, the gap in r²SCAN+rVV10 is typically 20 to 40% too narrow, by our tests, and can be under half the real one."]}, "run_times": {"this_property": ["r²SCAN+rVV10 finite-difference Γ-point phonons with their ground state (6 atoms, 144 k-points): 69 s on 16 vCPUs (Intel Xeon).", "r²SCAN DFPT permittivity and Born charges with their ground state (6 atoms, 144 k-points, further k-points of its own for the field's response): 33 s on 16 vCPUs (AMD EPYC).", "Together these used 27 vCPU-minutes."]}}